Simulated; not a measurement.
{"property": "core-level binding energies and their shifts (XPS)", "surface": "hydroxylated monoclinic HfO₂(-111), with 2.3 terminal OH and 2.3 bridging OH per nm²", "species": "Ta(NtBu)(NEt2)3 ((tert-butylimido)tris(diethylamido)tantalum), after a reaction on the surface. It has become C16H40N4Ta (with H from the slab, bonded to the surface's O). Within the slab 1 Hf–O and 1 O–H bonds opened and 1 Hf–O bond formed.", "structure_from": "r²SCAN+rVV10 in our DFT code relaxed it, after a search with a learned potential. That search was for the whole adsorbate and met this product on the way, so other products may lie lower, and the barrier to it wasn't calculated. In that functional it lies at -1.85 eV from the clean slab and the free adsorbate.", "series": ["Core levels of the products of the adsorption of compounds of Ta on hydroxylated monoclinic HfO₂(-111), with 2.3 terminal OH and 2.3 bridging OH per nm², changing the ligands", "Core levels of the products of the adsorption of Ta(NtBu)(NEt2)3 on hydroxylated crystalline oxides, changing the oxide", "Core levels of the products of the adsorption of Ta(NtBu)(NEt2)3 on the metals, nitrides and oxides that meet in selective deposition, changing the surface", "Core levels of the products of the adsorption of Ta(NtBu)(NEt2)3 on monoclinic HfO₂(-111), changing how the surface is ended"], "slab": "The slab was cut from the bulk crystal, with 3 trilayers, of which the lowest is held. Water was split on it, at places that were sought with the learned potential PET-MAD and ranked in r²SCAN+rVV10. Its back has the same ending, which is held too. Its pattern was then repeated in a wider cell. Here its cell has 55 H, 104 O, 48 Hf, Ta, 16 C and 4 N in all, on 1.75 nm², which makes 0.57 of the added species per nm². A terminal OH can lean over to bridge two Hf at almost no change of energy, so an adsorbate can move it. On the like face of ZrO₂ every OH is bridging.", "definition": "A binding energy is the energy that takes one electron out of that atom's core shell, with the other electrons relaxed and the nuclei held, as in the main line of an X-ray photoelectron spectrum (XPS). It counts from the clean face's vacuum level, with the substrate's own lines held where they are on the clean face, as spectra are aligned in practice. A measured spectrum counts from the sample's Fermi level, and so lies several eV lower, so it's the distances between the lines here, the substrate's included, that compare with one. A shift is this line less the other, so that a positive one is a higher binding energy. Its initial-state part is the change in the depth of the shell's Kohn–Sham level without a hole, and its final-state part is the rest, which is negative where the hole is better screened. Satellites, multiplets and vibrations are left out.", "method": "Plane-wave PAW DFT in VASP 6.6.1, in r²SCAN, HSE06 and PBEsol, all on that one structure, with a cutoff of 450 eV, real-space projectors, Gaussian smearing of 0.05 eV, the Γ point, and the Coulomb kernel cut off across the vacuum. The PAW files are H, O, Hf_sv_GW, Ta_pv, C and N_GW. Each energy is the difference of two self-consistent total energies, with and without the hole (ΔSCF). The hole is spherical and has no spin, and the rest of the core is frozen. The runs have no spin. The electron leaves the slab. Our own classical correction turns the thin slab, with a hole in every cell, into a thick solid with one hole. It treats the hole as a charge in a layered dielectric (after Komsa and Pasquarello, Phys. Rev. Lett. 110, 095505, 2013), whose permittivity is the slab's own answer to a field in r²SCAN. With a hole the bands' fillings are held, with few or no empty bands, so VASP's warnings of too few bands and of their order are expected. The energy is minimised until a step gains under 3 meV, or for at most 16 steps (twice, if those still gain over 30), in PBEsol from the ground state's orbitals, and then in each other functional from the last one's. That aims at the state which grows out of the ground state, though where the hole pulls an empty level down, electrons can drift into it. Charges are Bader's, from critic2, and count the hole's own. They're only a rough guide to a shift, since a hole makes its atom's basin swell, and the border between two atoms of one element moves easily. So a species' gain of Bader electrons overstates what the hole draws from the slab, most of all where its atom is bonded to the surface. A bond here is a distance within about 0.4 Å of the sum of two covalent radii.", "scale": "The calculation gives only differences, so each functional is made to match one measured line of each element, which no shift depends on: Ta 4f7/2 at 21.6 eV from the Fermi level in tantalum (as given by the X-Ray Data Booklet), with HSE06 made to match r²SCAN on TaCl5 gas instead; N 1s at 405.52 eV in NH3 gas (as given by Jana and Herbert, 2023); C 1s at 290.84 eV in CH4 gas (as given by Wang and Chong, 2025); O 1s at 539.9 eV in H2O gas (as given by Ozaki et al., 2016); Hf 4f7/2 at 14.2 eV from the Fermi level in hafnium (as given by the X-Ray Data Booklet), with HSE06 made to match r²SCAN on HfCl4 gas instead. ", "known_errors": "Our lab check was on OH, water and small molecules on oxides, half of them on TiO₂. r²SCAN missed 14 measured shifts between two lines of one element in one sample by 0.30 eV on average, or 11% of their mean size (HSE06 by 0.31 eV and PBEsol by 0.29 eV), and by 1.1 at most, and had the right sign in 14 of the 14 of 0.2 eV or more. It missed 4 distances between lines of unlike elements by 0.34 eV on average, or 0.16% (HSE06 by 0.26 eV and PBEsol by 0.53 eV), and by 0.5 at most. That met our own marks. It had no case like this one, with such a species on this sort of substrate, so these values' errors may be larger. A transition metal's own line in a compound is less sure: r²SCAN missed 6 measured shifts of Ti, Cr, Fe and Co between gases by 0.45 eV on average, or 18% (HSE06 by 0.30 eV). The scale of Ta and Hf is set in a metallic crystal, and carries over to other materials less well. On such scales r²SCAN's binding energies of gases were off from measurements by -0.1 to +0.1 eV for Sn, -1.2 to -0.3 eV for Ti, -1.1 to -0.3 eV for Cr, +0.3 to +0.4 eV for Fe and +0.2 to +0.9 eV for Co (at most 0.3%), and no other element was tested. A distance between such a line and another element's has that error too, and shifts between like compounds should be surer. On the molecules by which we chose the PAW files, r²SCAN's shifts differed on average from those of all-electron PySCF, whose whole core relaxes, by 0.19 eV for Ta (6%; 3 molecules; 0.07 eV in the final-state part alone), 0.04 eV for N (1%; 8 molecules; 0.02 eV in the final-state part alone), 0.05 eV for C (1%; 10 molecules; 0.03 eV in the final-state part alone), 0.03 eV for O (2%; 8 molecules; 0.05 eV in the final-state part alone) and 0.04 eV for Hf (2%; 3 molecules; 0.25 eV in the final-state part alone). In tests on a few insulators and semiconductors, a line moved by 0.03 eV on average and 0.16 at most with the holes twice as far apart, at the same coverage (21 holes, in PBEsol); by 0.03 eV on average and 0.10 at most with a thicker slab (9 holes, in PBEsol); by 0.01 eV on average and 0.08 at most with a finer k-mesh (15 holes, in PBEsol); by 0.03 eV on average and 0.13 at most with a cutoff of 600 eV and exact projectors (9 holes, in r²SCAN). Between our thin slabs of one compound, the distance of the substrate's own lines from each other varies by up to about 0.4 eV (0.7 in SrTiO₃). No shift of a surface species from a free molecule was checked against measurements, and such a one also has the error of the face's vacuum level. The lines are for this coverage, and include the field of the species in the other cells. In three PBEsol tests outside metals, a quarter of the coverage moved a line by 0.14 to 0.37 eV, or 14 to 27% of the species' change to the vacuum level. A line also depends on its structure: bonds 0.02 Å shorter moved one molecule's Hf 4f by 0.22 eV.", "substrate": {"about": "Its own lines are of a hole on one atom near the clean slab's middle, which is only 5 Å under its outermost atoms, moved by their initial-state shifts to the mean of that element's atoms there.", "binding_energy_eV": {"Hf 4f7/2": {"r²SCAN": 21.33, "HSE06": 21.31, "PBEsol": 20.97}, "O 1s": {"r²SCAN": 535.2, "HSE06": 535.2, "PBEsol": 535.35}}, "standard_deviation_of_those_atoms'_levels_in_r²SCAN_eV": {"Hf": 0.05, "O": 0.21}, "electronic_permittivity_in_the_slab's_middle_in_r²SCAN": 4.5, "change_of_the_vacuum_level_from_the_clean_face's_in_r²SCAN_eV": -0.52}, "lines": [{"line": "Ta 4f7/2", "atom": "Ta1", "which_is": "Ta in C16H40N4Ta, bonded to 4 N, and to O of the surface", "atoms_like_it_with_itself": 1, "bond_lengths_ang": {"N": [1.8, 1.99, 2.03, 2.26], "surface O": [2.21]}, "height_over_the_clean_face's_outermost_heavy_atom_ang": 2.5, "binding_energy_eV": {"r²SCAN": 29.26, "HSE06": 29.16, "PBEsol": 28.82}, "shifts": [{"from": "free Ta(NtBu)(NEt2)3's Ta bonded to 4 N", "eV": {"r²SCAN": 0.42, "HSE06": 0.44, "PBEsol": 0.37}, "initial-state_part_in_r²SCAN_eV": 1.21, "final-state_part_in_r²SCAN_eV": -0.79}], "in_r²SCAN": {"bader_charge_without_and_with_the_hole_e": [2.47, 2.24], "species'_gain_of_bader_electrons_with_the_hole": 0.16, "correction_for_the_hole's_images_already_included_eV": 2.46}}, {"line": "N 1s", "atom": "N2", "which_is": "N in C16H40N4Ta, bonded to 2 C and Ta", "atoms_like_it_with_itself": 2, "bond_lengths_ang": {"C": [1.46, 1.46], "Ta": [2.03]}, "height_over_the_clean_face's_outermost_heavy_atom_ang": 1.7, "binding_energy_eV": {"r²SCAN": 402.58, "HSE06": 402.62, "PBEsol": 402.71}, "shifts": [{"from": "free Ta(NtBu)(NEt2)3's N bonded to 2 C and Ta", "eV": {"r²SCAN": -0.23, "HSE06": -0.24, "PBEsol": -0.28}, "initial-state_part_in_r²SCAN_eV": 0.61, "final-state_part_in_r²SCAN_eV": -0.84}], "in_r²SCAN": {"bader_charge_without_and_with_the_hole_e": [-1.25, -1.18], "species'_gain_of_bader_electrons_with_the_hole": 0.12, "range_of_the_like_atoms'_initial-state_shifts_from_this_one_eV": [0.0, 0.19], "correction_for_the_hole's_images_already_included_eV": 2.37}}, {"line": "C 1s", "atom": "C3", "which_is": "C in C16H40N4Ta, bonded to 2 H, N and C", "atoms_like_it_with_itself": 6, "bond_lengths_ang": {"H": [1.09, 1.1], "N": [1.47], "C": [1.52]}, "height_over_the_clean_face's_outermost_heavy_atom_ang": 2.3, "binding_energy_eV": {"r²SCAN": 290.34, "HSE06": 290.37, "PBEsol": 290.33}, "shifts": [{"from": "free Ta(NtBu)(NEt2)3's C bonded to 2 H, N and C (the mean of 6 such atoms, at 290.82 eV in r²SCAN, which lie from 290.63 to 291.03)", "eV": {"r²SCAN": -0.49, "HSE06": -0.49, "PBEsol": -0.51}, "initial-state_part_in_r²SCAN_eV": 0.45, "final-state_part_in_r²SCAN_eV": -0.94}], "in_r²SCAN": {"bader_charge_without_and_with_the_hole_e": [0.33, -0.74], "species'_gain_of_bader_electrons_with_the_hole": 0.08, "range_of_the_like_atoms'_initial-state_shifts_from_this_one_eV": [-0.11, 0.57], "correction_for_the_hole's_images_already_included_eV": 2.4}}, {"line": "N 1s", "atom": "N4", "which_is": "N in C16H40N4Ta, bonded to H, 2 C and Ta", "atoms_like_it_with_itself": 1, "bond_lengths_ang": {"H": [1.05], "C": [1.48, 1.49], "Ta": [2.26]}, "hydrogen_bonds": ["donated to O, 1.68 Å from the H"], "height_over_the_clean_face's_outermost_heavy_atom_ang": 1.9, "binding_energy_eV": {"r²SCAN": 404.4, "HSE06": 404.51, "PBEsol": 404.47}, "shifts": [{"from": "free Ta(NtBu)(NEt2)3's N bonded to 2 C and Ta", "eV": {"r²SCAN": 1.59, "HSE06": 1.66, "PBEsol": 1.48}, "initial-state_part_in_r²SCAN_eV": 2.0, "final-state_part_in_r²SCAN_eV": -0.41}], "in_r²SCAN": {"bader_charge_without_and_with_the_hole_e": [-1.25, -1.24], "species'_gain_of_bader_electrons_with_the_hole": 0.12, "correction_for_the_hole's_images_already_included_eV": 2.36}}, {"line": "N 1s", "atom": "N5", "which_is": "N in C16H40N4Ta, bonded to C and Ta", "atoms_like_it_with_itself": 1, "bond_lengths_ang": {"C": [1.44], "Ta": [1.8]}, "height_over_the_clean_face's_outermost_heavy_atom_ang": 4.1, "binding_energy_eV": {"r²SCAN": 401.35, "HSE06": 401.42, "PBEsol": 401.55}, "shifts": [{"from": "free Ta(NtBu)(NEt2)3's N bonded to C and Ta", "eV": {"r²SCAN": -0.21, "HSE06": -0.19, "PBEsol": -0.24}, "initial-state_part_in_r²SCAN_eV": 0.59, "final-state_part_in_r²SCAN_eV": -0.8}], "in_r²SCAN": {"bader_charge_without_and_with_the_hole_e": [-1.27, -1.15], "species'_gain_of_bader_electrons_with_the_hole": 0.13, "correction_for_the_hole's_images_already_included_eV": 2.48}}, {"line": "C 1s", "atom": "C6", "which_is": "C in C16H40N4Ta, bonded to N and 3 C", "atoms_like_it_with_itself": 1, "bond_lengths_ang": {"N": [1.44], "C": [1.54, 1.54, 1.54]}, "height_over_the_clean_face's_outermost_heavy_atom_ang": 5.4, "binding_energy_eV": {"r²SCAN": 290.74, "HSE06": 290.83, "PBEsol": 290.83}, "shifts": [{"from": "free Ta(NtBu)(NEt2)3's C bonded to N and 3 C", "eV": {"r²SCAN": -0.07, "HSE06": -0.06, "PBEsol": -0.1}, "initial-state_part_in_r²SCAN_eV": 0.6, "final-state_part_in_r²SCAN_eV": -0.67}], "in_r²SCAN": {"bader_charge_without_and_with_the_hole_e": [0.48, -0.64], "species'_gain_of_bader_electrons_with_the_hole": 0.11, "correction_for_the_hole's_images_already_included_eV": 2.63}}, {"line": "C 1s", "atom": "C7", "which_is": "C in C16H40N4Ta, bonded to 3 H and C", "atoms_like_it_with_itself": 9, "bond_lengths_ang": {"H": [1.09, 1.09, 1.09], "C": [1.52]}, "height_over_the_clean_face's_outermost_heavy_atom_ang": 5.2, "binding_energy_eV": {"r²SCAN": 289.84, "HSE06": 289.86, "PBEsol": 289.84}, "shifts": [{"from": "free Ta(NtBu)(NEt2)3's C bonded to 3 H and C (the mean of 6 such atoms, at 290.05 eV in r²SCAN, which lie from 289.90 to 290.23)", "eV": {"r²SCAN": -0.2, "HSE06": -0.21, "PBEsol": -0.23}, "initial-state_part_in_r²SCAN_eV": 0.49, "final-state_part_in_r²SCAN_eV": -0.69}], "in_r²SCAN": {"bader_charge_without_and_with_the_hole_e": [-0.02, -1.09], "species'_gain_of_bader_electrons_with_the_hole": 0.09, "range_of_the_like_atoms'_initial-state_shifts_from_this_one_eV": [-0.33, 0.41], "correction_for_the_hole's_images_already_included_eV": 2.62}}, {"line": "O 1s", "atom": "O8", "which_is": "surface O bonded to H and Hf, and to Ta of the species", "atoms_like_it_with_itself": 1, "bond_lengths_ang": {"H": [0.97], "Hf": [2.15], "species Ta": [2.21]}, "hydrogen_bonds": ["donated to O, 1.85 Å from the H"], "height_over_the_clean_face's_outermost_heavy_atom_ang": 0.6, "binding_energy_eV": {"r²SCAN": 535.96, "HSE06": 535.95, "PBEsol": 535.97}, "shifts": [{"from": "the substrate's own line", "eV": {"r²SCAN": 0.76, "HSE06": 0.76, "PBEsol": 0.63}, "initial-state_part_in_r²SCAN_eV": 0.02, "final-state_part_in_r²SCAN_eV": 0.74}], "in_r²SCAN": {"bader_charge_without_and_with_the_hole_e": [-1.35, -0.86], "correction_for_the_hole's_images_already_included_eV": 2.26}}, {"line": "Hf 4f7/2", "atom": "Hf9", "which_is": "surface Hf bonded to 6 O", "atoms_like_it_with_itself": 1, "bond_lengths_ang": {"O": [2.03, 2.1, 2.1, 2.11, 2.14, 2.15]}, "height_over_the_clean_face's_outermost_heavy_atom_ang": -2.1, "doubt": "Its energy was slow to settle, probably as electrons drifted into a level that the hole pulls down. So every functional's value may include some or all of that transfer, and a measured line may be split, or lie higher. ", "binding_energy_eV": {"r²SCAN": 21.44, "HSE06": 21.48, "PBEsol": 21.06}, "shifts": [{"from": "the substrate's own line", "eV": {"r²SCAN": 0.11, "HSE06": 0.17, "PBEsol": 0.08}, "initial-state_part_in_r²SCAN_eV": 0.15, "final-state_part_in_r²SCAN_eV": -0.04}], "in_r²SCAN": {"bader_charge_without_and_with_the_hole_e": [2.6, 2.71], "correction_for_the_hole's_images_already_included_eV": 2.06}}, {"line": "O 1s", "atom": "O10", "which_is": "surface O bonded to 2 Hf", "atoms_like_it_with_itself": 1, "bond_lengths_ang": {"Hf": [1.97, 2.02]}, "hydrogen_bonds": ["accepted from N, 1.68 Å from the H"], "height_over_the_clean_face's_outermost_heavy_atom_ang": -0.7, "binding_energy_eV": {"r²SCAN": 534.07, "HSE06": 534.03, "PBEsol": 534.27}, "shifts": [{"from": "the substrate's own line", "eV": {"r²SCAN": -1.13, "HSE06": -1.16, "PBEsol": -1.07}, "initial-state_part_in_r²SCAN_eV": -1.1, "final-state_part_in_r²SCAN_eV": -0.03}], "in_r²SCAN": {"bader_charge_without_and_with_the_hole_e": [-1.24, -0.75], "correction_for_the_hole's_images_already_included_eV": 2.11}}, {"line": "Hf 4f7/2", "atom": "Hf11", "which_is": "surface Hf bonded to 7 O", "atoms_like_it_with_itself": 1, "bond_lengths_ang": {"O": "2.02 to 2.38"}, "height_over_the_clean_face's_outermost_heavy_atom_ang": -1.5, "binding_energy_eV": {"r²SCAN": 21.12, "HSE06": 21.11, "PBEsol": 20.76}, "shifts": [{"from": "the substrate's own line", "eV": {"r²SCAN": -0.21, "HSE06": -0.2, "PBEsol": -0.21}, "initial-state_part_in_r²SCAN_eV": -0.25, "final-state_part_in_r²SCAN_eV": 0.04}], "in_r²SCAN": {"bader_charge_without_and_with_the_hole_e": [2.67, 2.81], "correction_for_the_hole's_images_already_included_eV": 2.09}}], "agreement_of_the_functionals": {"shifts_whose_sign_they_agree_on": 9, "shifts_whose_sign_they_disagree_on": 0, "other_shifts_within_0.1_eV_of_zero_in_one_or_more": 2, "their_mean_span": "0.07 eV, or 14% of the shifts' mean size"}, "clean_face's_top_atoms'_binding_energies_in_r²SCAN_eV": ["O bonded to H and Hf, 0.0 Å deep: 535.96", "Hf bonded to 7 O, 1.9 Å deep: 21.28", "Hf bonded to 7 O, 2.2 Å deep: 21.59", "O bonded to H and 2 Hf, 0.6 Å deep: 536.22", "O bonded to 3 Hf, 1.3 Å deep: 534.75", "O bonded to 3 Hf, 1.2 Å deep: 535.15", "Hf bonded to 6 O, 1.9 Å deep: 21.52", "O bonded to 4 Hf, 2.8 Å deep: 535.51", "O bonded to 3 Hf, 2.0 Å deep: 534.75", "O bonded to 3 Hf, 1.7 Å deep: 535.11", "O bonded to 3 Hf, 3.2 Å deep: 535.19"], "structure": {"about": "In Å, with z along the outward normal. The atoms with lines are numbered, and the rest of the species and the slab's nearest atoms follow.", "cell_ang": [[14.53, 0.0, 0.0], [-5.945, 12.018, 0.0], [0.0, 0.0, 29.0]], "atoms": ["Ta1 0.00 0.00 0.00", "N2 1.60 0.92 -0.85", "C3 -1.96 2.35 -0.27", "N4 -0.54 -2.12 -0.58", "N5 0.63 -0.45 1.62", "C6 1.24 -0.75 2.89", "C7 -0.77 2.73 2.66", "O8 -1.09 0.06 -1.92", "Hf9 2.98 -0.15 -4.65", "O10 0.13 -2.01 -3.21", "Hf11 -0.87 -0.44 -4.00", "H -0.39 -2.10 -1.62", "C 1.73 -2.21 2.95", "C 0.25 -0.54 4.04", "C 2.45 0.18 3.10", "H 0.89 -2.90 2.94", "H 2.29 -2.38 3.87", "H 2.38 -2.44 2.11", "H 0.70 -0.85 4.99", "H -0.65 -1.14 3.88", "H -0.04 0.51 4.13", "H 2.14 1.22 3.06", "H 3.20 0.01 2.33", "H 2.91 -0.01 4.08", "C 0.08 -4.55 -0.69", "C 0.36 -3.19 -0.09", "C -1.98 -2.41 -0.38", "C -2.38 -2.52 1.08", "H 0.03 -4.49 -1.78", "H -0.86 -4.98 -0.34", "H 0.88 -5.24 -0.42", "H 1.38 -2.87 -0.35", "H 0.31 -3.21 1.00", "H -2.24 -3.32 -0.92", "H -2.52 -1.58 -0.86", "H -1.90 -3.38 1.57", "H -3.46 -2.66 1.16", "H -2.10 -1.62 1.63", "C -3.39 1.96 -0.61", "N -1.27 1.39 0.62", "C -1.63 1.65 2.02", "H -3.85 2.73 -1.24", "H -3.99 1.84 0.29", "H -3.42 1.02 -1.16", "H -1.95 3.33 0.23", "H -1.38 2.51 -1.18", "H -2.69 1.95 2.07", "H -1.54 0.73 2.58", "H -0.86 3.69 2.14", "H -1.06 2.89 3.70", "H 0.28 2.44 2.64", "C 1.57 3.34 -0.37", "C 2.37 2.06 -0.34", "C 2.43 -0.11 -1.44", "C 3.52 -0.72 -0.55", "H 2.15 4.17 0.04", "H 0.64 3.25 0.20", "H 1.32 3.59 -1.41", "H 2.73 1.87 0.68", "H 3.25 2.18 -0.98", "H 1.79 -0.91 -1.86", "H 2.95 0.35 -2.31", "H 4.08 -1.46 -1.12", "H 4.21 0.04 -0.20", "H 3.08 -1.20 0.32", "H -1.18 1.02 -2.10", "Hf 0.49 -3.25 -4.70", "H 0.07 5.08 -1.95", "O 1.05 0.38 -4.29", "O 2.67 0.04 -6.72", "O -0.52 -1.66 -5.67", "O 2.36 -2.08 -5.20", "O 4.43 -1.42 -3.79", "H -4.21 -1.06 -2.03", "O 3.00 1.95 -4.25", "O 4.85 0.61 -5.38", "O -2.75 -1.60 -3.89", "O -2.42 0.58 -5.28", "O -0.87 1.92 -3.69", "O -4.87 -0.58 -2.54", "O 1.59 4.48 -3.83", "O -2.84 4.14 -3.16", "H -2.01 4.54 -2.77", "H -1.22 -7.03 -2.02", "O -1.37 -4.09 -4.26", "O 2.08 -4.24 -3.69", "O -1.90 -6.57 -2.53", "O -0.58 5.50 -2.52", "O -4.31 1.95 -4.24"]}, "run_times": ["the ground state of a slab in VASP, in PBEsol and then r²SCAN and then HSE06, with its answer to a field (228 atoms): 10,665 s on 16 vCPUs (AMD EPYC).", "a core hole of a slab in VASP, in PBEsol and then r²SCAN and then HSE06, 11 runs (228 atoms): 6,437 to 13,483 s each on 16 vCPUs (AMD EPYC, Intel Xeon)."]}